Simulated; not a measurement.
{"formula": "Gd3NCl6", "space_group": "P-1", "property": "orbital make-up of the electronic states", "method": {"name": "r²SCAN, with Löwdin's projections of the states", "program": "our DFT code", "known_error": "In our tests on 61 crystals, our DFT code and VASP agreed within 0.05 eV on a centre and 1 point on a share nine times in ten, but another choice of orbitals often changes a share by 10 to 60% of itself, and typically moves a centre by 0.1 eV, or by 0.3 for an early metal's d and 0.7 for a metal's p."}, "notes": ["Our DFT code projects the states on free atoms' orbitals, made orthogonal by Löwdin's method, and our own script averages over energy, so counts and shares are approximate.", "A shell's centre is the mean energy of the middle 80% of its filled states, over all its element's atoms, and its marks are the means around their 10% and 90% points. Its count includes its share of the bonds, so a formally empty shell has one too.", "What a shell has below the lowest energy that is counted, as in the 2s bands of N, O and F, is left out, so its count can be short.", "r²SCAN puts Gd's filled 4f states about 3 eV too high, and its empty ones too low.", "Energies are from the valence-band top, and states are counted down to −12 eV. A shell may have gaps between its marks, so its centre is a mean and needn't be a level. Weight in a distant band can pull a mark far out, and the centre too.", "The shares of the highest filled and the lowest empty state are means over any states that are degenerate with them. Those within 0.3 eV can differ, since a flatter band nearby can outweigh that state.", "The rest of the states lies in shells that aren't named, such as most elements' outer s, or in no orbital, as between the atoms. Most metals' empty p shells aren't projected on, so their neighbours' counts and shares take in part of that weight.", "The d shell of Gd is wide enough to take in part of the neighbours' states, so its weight in the filled states can be too high.", "These states are calculated without spin–orbit coupling, which would split Gd 4f.", "The remaining notes are on the crystal's structure and ground state.", "The gap of a halide in r²SCAN is typically 25 to 35% too narrow, by our tests.", "r²SCAN can choose the wrong magnetic order, or give one to a crystal that really has none."], "caution": "The crystal's structure or ground state is in some doubt; see the notes after the results.", "structure": {"cell": {"a": 7.13, "b": 8.183, "c": 9.791, "alpha": 75.6, "beta": 70.98, "gamma": 65.33}, "sites": [["Gd", "2i", 0.2597, 0.0829, 0.1254], ["Gd", "2i", 0.2822, 0.0676, 0.7232], ["Gd", "2i", 0.4108, 0.4114, 0.8152], ["N", "2i", 0.408, 0.1308, 0.8789], ["Cl", "1a", 0, 0, 0], ["Cl", "1c", 0, 0.5, 0], ["Cl", "2i", 0.1653, 0.7618, 0.2886], ["Cl", "2i", 0.1764, 0.7795, 0.7042], ["Cl", "2i", 0.2859, 0.3938, 0.5916], ["Cl", "2i", 0.3017, 0.0818, 0.4096], ["Cl", "2i", 0.4685, 0.3217, 0.1044]], "relaxed_in": "r²SCAN", "starting_structure": "a calculated one from the Materials Project"}, "values": {"filled_shells": {"Gd 5d": {"electrons_per_atom": 1.4, "centre_eV": -2.41, "lower_mark_eV": -6.3, "upper_mark_eV": -0.4}, "Gd 4f": {"electrons_per_atom": 7.1, "centre_eV": -3.53, "lower_mark_eV": -3.8, "upper_mark_eV": -3.1}, "N 2p": {"electrons_per_atom": 4.0, "centre_eV": -0.57, "lower_mark_eV": -2.4, "upper_mark_eV": -0.1}, "Cl 3p": {"electrons_per_atom": 5.4, "centre_eV": -2.43, "lower_mark_eV": -3.8, "upper_mark_eV": -1.2}}, "shares_within_0.3_eV_of_the_valence_band_top_percent": {"N 2p": 58, "Cl 3p": 19, "Gd 5d": 14, "Gd 4f": 5, "the rest": 3}, "shares_within_0.3_eV_of_the_conduction_band_bottom_percent": {"Gd 4f": 96, "Gd 5d": 2, "Cl 3p": 1, "the rest": 1}, "shares_of_the_highest_filled_state_percent": {"N 2p": 59, "Cl 3p": 23, "Gd 5d": 10, "Gd 4f": 5, "the rest": 4}, "shares_of_the_lowest_empty_state_percent": {"Gd 4f": 96, "Gd 5d": 2, "the rest": 1}}, "ground_state": {"method": "r²SCAN", "program": "our DFT code", "energy_above_hull_meV_per_atom": 0, "magnetic_order": "antiferromagnetic", "kind_of_order_is_decided_in_this_method": false}, "notes_on_the_results": {"notes": ["The remaining notes are on the crystal's structure and ground state.", "The magnetic order is undecided, since the lowest states are too close to rank with confidence."]}, "run_times": {"this_property": ["Our DFT code, r²SCAN single point with density of states (20 atoms, 48 k-points, 432-point k-mesh for the density of states, spin-polarised): 8.3 min on 16 vCPUs (AMD EPYC)."]}}